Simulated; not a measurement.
{"material": "amorphous SiO₂/largely crystalline HfO₂ with an oxide layer of 75% Be and 25% Ce", "family": "dipole layers between amorphous silica and largely crystalline hafnia", "design": {"dopant": "Be", "codopant": "Ce", "share": 25}, "added_cations_1e14_per_cm2": {"Be": 5.44, "Ce": 1.81}, "method": "Learned potentials made this structure. NEP89 quenched the two films, and PET-MAD relaxed them, and then, with every mass set to 25 u, melted the middle of the stack at 5000 K, held it at 3200 K for 4.5 ps, cooled it to 1400 K in 9 ps and then to 100 K, and relaxed it. r²SCAN at 500 eV (PAW, Γ point, dipole correction) then relaxed it for up to 12 steps, towards 0.12 eV/Å. Atoms tagged 0 stayed where the potentials put them, and those tagged 2 moved as one body. The undoped stacks' and crystalline oxides' values were calculated beforehand in the DFT code, with the same PAW files. A threshold shift is the vacuum step of a blank, which is the same stack with a layer of HfO₂, less this stack's.", "check_against_measurements": "This method missed its check: for six elements, differences between mean shifts were 0.32 V off, where 0.25 was allowed and predicting no change gives 0.44. That supports a large change's direction, and not its size. The other quantities are unchecked. No measured shift was compared for Be. No measured shift was compared for Ce.", "limits": "There is no silicon channel, gate metal or fixed charge, and the layer was put at the interface by hand. The potentials have no explicit long-range electrostatics. PET-MAD's energies favour large dipoles more than r²SCAN's do, so it probably exaggerates differences between layers. The slab's free faces can set its gap. The melt's height is fixed by an assumed volume for each oxide, which the added thickness mostly repeats.", "note": "This is one small glass. Its step scatters from glass to glass by 0.6 to 1.2 V, depending on the layer, so only the mean of many is a prediction. A state's shares are as the DFT code divides it among the atoms, and another division would give other shares.", "zero_of_the_shifts": "The blank only adds HfO₂ to HfO₂, which should shift nothing, yet its vacuum step lies 0.26 ± 0.05 V from that of the stack with no layer, for an unknown cause. So the zero of these shifts is unsure by about that much, and those from the blank were mostly more negative than the measured ones. This layer's mean shift is negative from the blank and positive from the stack with no layer, so the calculation doesn't show which way it moves a threshold.", "threshold_shift_of_all_cells_V": {"mean": -0.1, "standard_error": 0.067, "cells": 124, "mean_from_the_stack_with_no_layer": 0.153}, "r2SCAN": {"vacuum_step_hafnia_less_silica_eV": -2.564, "slab_gap_eV": 0.619, "highest_filled_state_shares": {"Si": 0.05, "O": 0.95, "Hf": 0.0, "Be": 0.0, "Ce": 0.0}, "lowest_empty_state_shares": {"Si": 0.0, "O": 0.04, "Hf": 0.0, "Be": 0.0, "Ce": 0.95}, "threshold_shift_V": 0.481, "largest_force_left_eV_per_angstrom": 0.088, "dopants": {"Be": {"effective_coordination_number": 3.31, "oxygen_bond_angstrom": 1.586, "share_of_its_oxygens_on_Si": 0.43, "share_of_its_oxygens_on_Hf": 0.5}, "Ce": {"effective_coordination_number": 4.28, "oxygen_bond_angstrom": 2.203, "share_of_its_oxygens_on_Si": 0.0, "share_of_its_oxygens_on_Hf": 0.78}}, "Si_O_Si_bridges": 43, "oxygens_on_one_Si": 11, "O_O_bonds": 0}, "structure_from_the_learned_potentials": {"cell_angstrom": [10.5, 10.5, 28.0], "elements": "Si Si Si O O Si O Si O O O O O Si O Si O Si O O O Si O O Si O O O O O Si Si Si O Si Si O Si O O O O Si O Si O O O O O Si Si O O O Si Si O O O Si O O Si O O O O O O O O Hf O O O Hf O O O O O O O O O O O Hf Hf O O O O Hf O Hf Hf Hf Hf Hf O O O O Hf O Hf O Hf Hf O O O O Hf O O Hf O Hf Hf Hf O O Hf Hf O Hf Hf O O O O Hf O O O O O O O O O O O O Be O Be O O Ce O Be O O Ce Be Be Be O", "tags": "100000100111101010100010000011111100110000011010001111111110111101101000122212212212222111111221112121211212122211211122211221112212212111221221111111111111111111", "positions_angstrom": [[3.485, 4.995, 11.059], [4.351, 6.326, 8.781], [2.448, 8.462, 7.932], [2.838, 4.144, 6.092], [7.627, 9.33, 5.235], [5.653, 1.527, 7.682], [4.771, 1.021, 9.0], [7.677, 0.293, 5.929], [6.146, 0.677, 6.362], [9.042, 2.137, 15.975], [7.147, 9.119, 13.933], [3.875, 6.369, 10.298], [2.588, 5.543, 12.3], [7.079, 5.138, 6.035], [8.078, 9.813, 11.666], [1.261, 4.443, 6.342], [0.407, 3.933, 12.246], [0.442, 7.311, 6.283], [2.231, 0.132, 10.3], [1.574, 8.473, 6.549], [0.241, 3.421, 5.541], [9.214, 2.897, 5.857], [8.556, 3.984, 10.939], [8.537, 1.519, 5.198], [8.112, 7.9, 5.865], [5.745, 7.101, 8.623], [7.882, 7.853, 7.486], [10.353, 6.924, 7.734], [0.064, 5.696, 10.224], [1.68, 8.962, 12.18], [1.157, 9.315, 10.618], [9.044, 0.568, 11.255], [8.231, 8.655, 12.824], [10.179, 8.396, 10.307], [7.291, 6.694, 8.475], [4.309, 4.074, 6.771], [9.754, 8.719, 13.413], [7.793, 5.899, 13.731], [3.362, 9.729, 8.28], [4.557, 2.524, 7.083], [8.149, 4.062, 5.473], [8.451, 0.153, 7.347], [8.473, 1.536, 8.215], [0.059, 0.019, 11.488], [3.156, 0.638, 9.062], [7.405, 5.312, 7.626], [1.726, 8.321, 9.376], [3.285, 7.091, 7.847], [7.002, 2.208, 8.285], [9.685, 7.836, 5.43], [5.544, 6.105, 15.512], [10.153, 4.23, 10.788], [8.364, 6.722, 9.648], [4.805, 4.284, 11.501], [0.233, 3.016, 9.892], [7.951, 3.208, 12.246], [1.587, 3.322, 9.059], [8.825, 1.083, 9.744], [3.849, 9.921, 13.89], [4.376, 4.826, 8.205], [1.335, 4.979, 13.096], [7.91, 7.041, 12.56], [2.288, 1.954, 8.503], [9.982, 7.026, 9.411], [0.984, 4.418, 7.962], [5.182, 4.805, 19.19], [3.89, 2.332, 13.02], [9.368, 2.627, 7.455], [0.998, 3.202, 16.714], [7.318, 6.586, 5.3], [1.026, 5.926, 5.704], [5.529, 4.662, 5.845], [2.136, 9.398, 19.128], [3.71, 6.384, 20.979], [6.197, 1.137, 22.738], [3.71, 9.883, 20.981], [8.34, 2.234, 17.878], [6.24, 6.384, 20.782], [0.992, 6.38, 20.802], [2.662, 6.034, 17.978], [6.196, 4.635, 22.736], [3.398, 1.13, 22.799], [1.918, 0.617, 18.217], [8.637, 8.131, 22.802], [0.952, 4.63, 22.759], [6.197, 8.14, 22.732], [8.966, 2.877, 20.987], [9.75, 8.542, 16.393], [7.955, 7.85, 16.662], [3.902, 7.576, 17.307], [6.59, 7.915, 18.379], [4.073, 8.402, 19.152], [6.374, 5.659, 16.838], [6.239, 9.891, 20.778], [2.249, 6.381, 22.382], [0.456, 8.195, 19.196], [0.483, 6.36, 18.287], [2.607, 4.55, 16.462], [10.084, 1.128, 21.282], [5.738, 9.781, 15.116], [7.49, 9.882, 22.366], [3.212, 3.272, 18.054], [0.994, 9.882, 20.801], [5.36, 1.212, 14.843], [7.75, 3.952, 18.674], [2.248, 2.879, 22.382], [7.372, 0.816, 18.753], [10.081, 4.628, 21.284], [8.838, 6.559, 18.046], [7.49, 6.381, 22.369], [2.249, 9.881, 22.382], [8.966, 9.879, 20.985], [0.494, 0.344, 14.21], [4.747, 0.996, 19.173], [6.241, 2.88, 20.779], [1.207, 2.662, 18.617], [5.655, 7.73, 15.736], [2.608, 1.62, 14.998], [7.489, 2.878, 22.368], [3.397, 8.131, 22.798], [4.828, 4.633, 21.263], [5.143, 2.894, 18.588], [7.005, 5.778, 18.771], [0.994, 2.875, 20.8], [3.712, 2.882, 20.983], [0.171, 7.461, 14.962], [6.017, 9.933, 18.449], [0.809, 6.025, 16.305], [4.827, 8.135, 21.26], [4.829, 1.133, 21.262], [8.504, 6.606, 15.042], [0.953, 8.132, 22.759], [8.636, 4.628, 22.8], [1.923, 4.058, 14.347], [10.082, 8.131, 21.284], [0.222, 4.534, 19.076], [10.005, 1.652, 18.932], [7.092, 9.776, 16.648], [0.953, 1.132, 22.759], [8.639, 1.127, 22.801], [6.176, 2.538, 16.978], [8.967, 6.38, 20.99], [3.396, 4.632, 22.797], [2.166, 8.521, 17.283], [6.509, 2.618, 12.338], [6.205, 5.654, 14.132], [8.297, 4.354, 13.432], [4.101, 1.046, 13.839], [3.928, 6.066, 15.746], [0.358, 9.796, 12.937], [0.329, 6.098, 13.555], [4.181, 3.549, 15.482], [2.211, 10.349, 15.861], [1.921, 8.447, 14.636], [5.319, 2.503, 15.689], [2.568, 4.052, 10.104], [4.461, 9.697, 16.854], [0.027, 2.329, 14.622], [3.239, 2.999, 14.283], [2.669, 8.976, 13.352], [5.052, 3.029, 12.258], [8.94, 1.838, 12.371]]}, "structure_after_r2SCAN": {"cell_angstrom": [10.5, 10.5, 28.0], "elements": "Si Si Si O O Si O Si O O O O O Si O Si O Si O O O Si O O Si O O O O O Si Si Si O Si Si O Si O O O O Si O Si O O O O O Si Si O O O Si Si O O O Si O O Si O O O O O O O O Hf O O O Hf O O O O O O O O O O O Hf Hf O O O O Hf O Hf Hf Hf Hf Hf O O O O Hf O Hf O Hf Hf O O O O Hf O O Hf O Hf Hf Hf O O Hf Hf O Hf Hf O O O O Hf O O O O O O O O O O O O Be O Be O O Ce O Be O O Ce Be Be Be O", "tags": "100000100111101010100010000011111100110000011010001111111110111101101000122212212212222111111221112121211212122211211122211221112212212111221221111111111111111111", "positions_angstrom": [[3.452, 4.959, 11.044], [4.351, 6.326, 8.781], [2.448, 8.462, 7.932], [2.838, 4.144, 6.092], [7.627, 9.33, 5.235], [5.653, 1.527, 7.682], [4.761, 1.022, 9.007], [7.677, 0.293, 5.929], [6.146, 0.677, 6.362], [8.79, 2.023, 15.852], [7.029, 9.002, 13.883], [3.854, 6.337, 10.298], [2.521, 5.463, 12.285], [7.079, 5.138, 6.035], [7.997, 9.743, 11.623], [1.261, 4.443, 6.342], [0.294, 3.857, 12.187], [0.442, 7.311, 6.283], [2.189, 0.124, 10.293], [1.574, 8.473, 6.549], [0.241, 3.421, 5.541], [9.214, 2.897, 5.857], [8.481, 3.901, 10.848], [8.537, 1.519, 5.198], [8.112, 7.9, 5.865], [5.745, 7.101, 8.623], [7.882, 7.853, 7.486], [10.353, 6.924, 7.734], [0.019, 5.656, 10.205], [1.578, 8.897, 12.153], [1.124, 9.294, 10.586], [8.974, 0.499, 11.231], [8.109, 8.559, 12.759], [10.158, 8.389, 10.255], [7.291, 6.694, 8.475], [4.309, 4.074, 6.771], [9.63, 8.613, 13.359], [7.615, 5.8, 13.631], [3.362, 9.729, 8.28], [4.557, 2.524, 7.083], [8.149, 4.062, 5.473], [8.451, 0.153, 7.347], [8.473, 1.536, 8.215], [-0.01, -0.021, 11.488], [3.143, 0.631, 9.062], [7.405, 5.312, 7.626], [1.737, 8.306, 9.377], [3.285, 7.091, 7.847], [7.002, 2.208, 8.285], [9.685, 7.836, 5.43], [5.319, 5.956, 15.392], [10.078, 4.179, 10.714], [8.351, 6.712, 9.654], [4.764, 4.249, 11.512], [0.198, 2.974, 9.838], [7.846, 3.127, 12.138], [1.566, 3.298, 9.037], [8.793, 1.052, 9.74], [3.716, 9.798, 13.815], [4.376, 4.826, 8.205], [1.235, 4.895, 13.021], [7.763, 6.956, 12.478], [2.273, 1.932, 8.487], [9.965, 7.002, 9.389], [0.984, 4.418, 7.962], [4.913, 4.56, 19.069], [3.802, 2.228, 12.925], [9.368, 2.627, 7.455], [0.754, 2.998, 16.571], [7.318, 6.586, 5.3], [1.026, 5.926, 5.704], [5.529, 4.662, 5.845], [1.845, 9.196, 19.02], [3.376, 6.149, 20.856], [5.864, 0.903, 22.615], [3.376, 9.648, 20.858], [8.035, 2.062, 17.763], [5.906, 6.149, 20.658], [0.659, 6.145, 20.679], [2.429, 5.855, 17.856], [5.863, 4.4, 22.612], [3.064, 0.895, 22.676], [1.632, 0.42, 18.117], [8.303, 7.897, 22.678], [0.618, 4.396, 22.635], [5.863, 7.906, 22.608], [8.633, 2.642, 20.864], [9.536, 8.375, 16.346], [7.746, 7.689, 16.576], [3.627, 7.398, 17.174], [6.378, 7.733, 18.304], [3.813, 8.185, 19.026], [6.12, 5.494, 16.732], [5.905, 9.656, 20.654], [1.915, 6.146, 22.259], [0.188, 7.969, 19.078], [0.18, 6.145, 18.168], [2.392, 4.372, 16.366], [9.751, 0.894, 21.158], [5.567, 9.636, 15.014], [7.156, 9.647, 22.243], [2.921, 3.057, 17.953], [0.66, 9.647, 20.678], [5.224, 1.077, 14.761], [7.546, 3.79, 18.598], [1.915, 2.645, 22.258], [7.033, 0.693, 18.698], [9.748, 4.394, 21.161], [8.584, 6.35, 17.94], [7.156, 6.147, 22.245], [1.915, 9.646, 22.259], [8.632, 9.645, 20.862], [0.317, 0.244, 14.202], [4.415, 0.758, 19.06], [5.908, 2.645, 20.656], [0.902, 2.464, 18.491], [5.436, 7.58, 15.623], [2.47, 1.499, 14.869], [7.156, 2.643, 22.245], [3.063, 7.896, 22.675], [4.494, 4.399, 21.139], [4.845, 2.656, 18.493], [6.728, 5.588, 18.663], [0.66, 2.64, 20.676], [3.379, 2.648, 20.86], [0.005, 7.346, 14.904], [5.756, 9.734, 18.358], [0.573, 5.841, 16.21], [4.493, 7.9, 21.137], [4.496, 0.898, 21.138], [8.33, 6.474, 14.95], [0.619, 7.898, 22.636], [8.302, 4.393, 22.676], [1.768, 3.931, 14.265], [9.749, 7.896, 21.161], [-0.051, 4.311, 18.939], [9.705, 1.443, 18.788], [6.869, 9.614, 16.59], [0.62, 0.898, 22.636], [8.306, 0.893, 22.677], [5.942, 2.386, 16.907], [8.633, 6.146, 20.866], [3.062, 4.398, 22.674], [1.913, 8.375, 17.173], [6.425, 2.486, 12.195], [6.03, 5.541, 14.024], [8.153, 4.267, 13.337], [3.973, 0.926, 13.741], [3.698, 5.908, 15.62], [0.247, 9.694, 12.895], [0.242, 6.025, 13.481], [4.011, 3.409, 15.405], [2.082, 10.254, 15.8], [1.764, 8.35, 14.604], [5.148, 2.373, 15.586], [2.541, 4.007, 10.1], [4.233, 9.538, 16.741], [-0.2, 2.234, 14.512], [3.098, 2.879, 14.169], [2.541, 8.858, 13.322], [4.972, 2.932, 12.174], [8.853, 1.774, 12.347]]}, "run_times": ["melt and quench of 2 cells with the learned potential PET-MAD, 64 runs (162 atoms): 1,854 to 4,591 s each on 4 vCPUs (AMD EPYC, Intel Xeon).", "r²SCAN relaxation, 128 runs (162 atoms): 320 to 6,192 s each on 16 vCPUs (AMD EPYC, Intel Xeon).", "HSE06 single point, 4 runs (162 atoms): 455 to 1,738 s each on 16 vCPUs (AMD EPYC, Intel Xeon)."]}